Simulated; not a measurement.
{"film": "amorphous InGaZnO₄ (cooled at 270 K/ps)", "defect": "one added H", "method": "Plane-wave PAW DFT in VASP 6.6.1, with the potentials In_d, Ga_d_GW, Zn, O and H, at 450 eV, in a periodic amorphous cell of about 72 metal atoms, made self-consistent at the one k-point (¼, ¼, ¼). Each run begins with a rough one in PBEsol, which in a charged cell gives a BRMIX warning, as it starts from neutral atoms. Every run is a single point at a structure that r²SCAN relaxed in our DFT code, in a cell that a learned potential had quenched. A defect's structure is a minimum from a search about one site. It needn't be the lowest there, nor its charge the stable one. The cell has one defect for about 100 O, and a uniform background cancels any charge. Its O are matched to the perfect film's by the least movement, which also names any vacant site, and a distance from the defect is from the nearest of that site and its H. r²SCAN and LAK are meta-GGAs, and HSE06 is a screened hybrid. A shift is a core electron's binding energy, as XPS sees it, less its element's mean in the perfect cell. An initial-state shift has no hole, and is that of the depth of r²SCAN's 1s level, for the metals too. A shift with the hole comes from the cost in total energy of taking an electron from one atom's O 1s, In 3d, Ga 2p or Zn 2p shell and out of the cell, while the valence electrons relax, without spin, and the atoms and the other core electrons are held. That cost less the 1s level's depth is set against its mean over eight O, or two atoms of that metal, drawn at random from the perfect cell, and the difference is added to the initial-state shift. A defect's cell is aligned with the perfect one on the levels of the half of the atoms that lie furthest from the defect. The atoms described are any hydroxyl's O, the nearest metal to any H on metal and, where electrons are trapped, the nearby metal or pair of metals whose spheres gain most s electrons in r²SCAN. Beside an H, those must also match the metals that hold the electrons in our DFT code. If that leaves no O or no metal, the most changed one is added, which is that within 4 Å whose 1s level the defect moves most, up or down. In, Ga and Zn count as bonded to O within 2.65, 2.35 and 2.5 Å, and to H within 2.45, 2.2 and 2.25, and H to O within 1.3.", "film's_making": "The film is modelled by 8 cubic, periodic and stoichiometric cells of 168 atoms, with no surface and no hydrogen of their own. A learned potential cooled each from a melt, at 270 K/ps from 1,900 to 700 K, at no pressure. r²SCAN relaxed the cells to zero pressure, though a cube keeps a shear stress of about 1 GPa, and aged them: it put a vacancy (neutral, and +2) or a proton at each O, or a hydride beside each metal atom, relaxed, undid that and relaxed again, and kept any form that was over 0.04 eV lower with no O–O or metal–metal bond. A wider search can still find lower ones. A sputtered or ALD film isn't made so, and its structure may differ.", "known_errors": "An initial-state shift can have the wrong sign beside a defect: in our first 450 or so defects, r²SCAN's hole added 0.4 to 1.0 eV at a hydroxyl, and took 0.3 to 1.0 eV from a metal with trapped electrons, 0.2 ± 0.1 from a hydride's metal and 0.1 ± 0.2 from an O beside a vacancy. Beside a charged defect that was alone, with no free carriers, the shifts would be roughly 0.2 eV higher for each positive charge and lower for each negative one, which can be 100% of them, and that isn't added. The few drawn atoms leave the zero of the shifts with a hole unsure by about 0.04 eV, or 8% of a shift of 0.5 eV. In five defects' cells, a cutoff of 600 eV or four k-points moved r²SCAN's shifts by at most 0.01 eV, or 2% of their mean size. Between gases, such shifts were within about 5% of those of PySCF with all electrons, though each metal had only two or three gases. No larger cell was tried, and no second code has repeated a film.", "lab_check": "Against hydroxyls' measured O 1s shifts in eight crystalline hydroxides and oxyhydroxides, r²SCAN's were 14% (0.16 eV) off on average, mostly too small, which passes our bar of 25%. LAK's and HSE06's were 12% off. In amorphous InGaZnO₄, ZnGa₂O₄ and ZnAl₂O₄, seven separations of O 1s from a metal's line, less the same in that metal's own oxide, were 92% (0.23 eV) off in r²SCAN, which misses that bar, though the sources themselves scatter by 0.1 to 0.3 eV. The shifts of metal–metal bonds in GaSe and InSe had the right sign and were 33% too small, but are too few for a test. No shift at a vacancy or a hydride was checked.", "series": "XPS shifts: added H atoms in amorphous InGaZnO₄ (cooled at 270 K/ps)", "cell": {"name": "cell 5, site 145", "atoms_with_no_defect": "In24 Ga24 Zn24 O96", "side_Å": 12.91, "film's_density_g/cm³": 5.75}, "charge": "−1", "hydrogen_is": "H on metal", "atoms_within_4_Å_of_the_defect_or_described_below,_by_their_numbers_in_this_cell,_xyz_in_Å": "H 168: 0.00 0.00 0.00; Zn 70: 0.68 -0.46 1.42; In 10: 0.18 -0.61 -1.95; Ga 42: -0.68 2.13 -0.72; O 167: -2.15 1.43 0.17; O 145: 2.27 -0.28 -1.28; O 93: -0.44 1.40 -2.37; O 99: -1.97 -0.95 -1.77; O 127: 2.43 0.75 1.34; Ga 29: 2.46 1.45 -0.63; O 156: 1.08 2.69 -0.43; Ga 35: -2.10 -2.11 -0.38; O 119: -0.97 -2.72 0.95; O 111: -0.38 -0.75 2.94; O 166: 1.83 -2.09 1.43; O 133: 0.44 -2.71 -1.71; Zn 52: 1.75 -3.11 -0.33; Zn 48: -2.71 1.71 1.97; In 1: -3.71 0.57 -0.92; Ga 46: -0.93 -2.49 2.83; In 6: 3.62 -1.09 1.22; O 129: -3.70 -1.43 0.33", "about_this_form": ["This form came from a search for H on metal, which usually isn't the lowest at this charge: in r²SCAN a hydroxyl beside a metal–metal bond is often lower."], "atoms": [{"line": "O 1s of atom 145", "is": "the most changed O within 4 Å", "neighbours_(and_how_many_O_each_metal_has)": "Ga at 1.86 Å (5 O), In at 2.16 Å (6 O), In at 2.22 Å (5 O)", "from_the_defect_Å": 2.62, "in_the_perfect_film": "Ga at 1.86 Å (5 O), In at 2.18 Å (5 O), In at 2.26 Å (6 O)", "moved_from_there_Å": 0.26, "initial-state_shift_in_r²SCAN_eV": -0.09, "of_which_the_change_from_the_perfect_film_eV": -0.39, "shift_with_the_hole_eV": {"r²SCAN": -0.19, "LAK": -0.17, "HSE06": -0.19}}, {"line": "Zn 2p of atom 70", "is": "the nearest metal to an H on metal", "neighbours": "O at 1.87, 2.00 and 2.12 Å; H at 1.64 Å; nearest metal Ga at 2.95 Å", "from_the_defect_Å": 1.64, "in_the_perfect_film": "O at 1.89, 2.01, 2.06 and 2.22 Å; nearest metal Zn at 2.94 Å", "moved_from_there_Å": 0.89, "initial-state_shift_in_r²SCAN_eV": 0.41, "of_which_the_change_from_the_perfect_film_eV": -0.22, "shift_with_the_hole_eV": {"r²SCAN": 0.05, "LAK": 0.01, "HSE06": 0.02}}], "other_atoms_within_4_Å": {"columns": "the atom (and its neighbours), its distance from the defect in Å, its initial-state shift in r²SCAN, and the change in that from the perfect film, in eV", "rows": ["In 10 (5 O and 1 H, was 5 O) 2.06 -0.08 -0.23", "Ga 42 (4 O) 2.35 -0.03 -0.06", "O 167 (InGaZn) 2.58 0.14 -0.32", "O 93 (InGaZn) 2.79 -0.44 -0.27", "O 99 (In2GaZn) 2.82 0.19 -0.20", "O 127 (InGa2Zn) 2.88 0.53 -0.14", "Ga 29 (5 O) 2.93 0.09 -0.22", "O 156 (InGa2) 2.93 0.14 -0.15", "Ga 35 (4 O) 3.00 0.06 -0.02", "O 119 (Ga3) 3.04 0.21 0.11", "O 111 (GaZn2, was GaZn3) 3.06 -0.88 -0.20", "O 166 (InZn3) 3.12 -0.24 -0.09", "O 133 (In2Zn) 3.24 -0.13 -0.11", "Zn 52 (4 O) 3.58 0.00 -0.06", "Zn 48 (4 O) 3.76 -0.57 -0.17", "In 1 (6 O) 3.86 0.24 -0.19", "Ga 46 (4 O, was 5 O) 3.88 -0.35 -0.01", "In 6 (5 O) 3.97 0.15 0.09", "O 129 (InGaZn2) 3.98 0.34 -0.15"]}, "initial-state_shifts_in_r²SCAN_of_the_cell's_96_O": {"mean_change_from_the_perfect_film_of_the_11_within_4_Å_eV": -0.17, "greatest_eV": {"here": 1.04, "at_the_same_sites_in_the_perfect_film": 0.98}, "number_over_+0.8_eV": {"here": 1, "at_the_same_sites_in_the_perfect_film": 1}}, "rough_addition_to_the_shifts_beside_the_defect_if_it_were_alone,_with_no_background_or_free_carriers,_as_a_point_charge_in_the_film's_calculated_static_permittivity_eV": -0.21, "mean_seconds_for_one_hole_on_16_vCPUs,_with_the_last_two_starting_from_r²SCAN's_orbitals": {"the start in PBEsol": 252, "r²SCAN": 467, "LAK": 468, "HSE06": 3123}, "run_times": ["r²SCAN ground state, with core levels and field gradients, in VASP, 2 runs (168 to 169 atoms): 610 to 658 s each on 16 vCPUs (Intel Xeon).", "single points with a core hole in r²SCAN, then LAK, then HSE06, in VASP, 2 runs (169 atoms): 4,096 to 4,529 s each on 16 vCPUs (AMD EPYC, Intel Xeon).", "LAK ground state, with core levels and field gradients, in VASP (169 atoms): 513 s on 16 vCPUs (AMD EPYC).", "HSE06 ground state, with core levels and field gradients, in VASP (169 atoms): 4,185 s on 16 vCPUs (AMD EPYC)."]}